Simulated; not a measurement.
{"title": "Dissociative adsorption, on bare wurtzite ZnO(10-10): SiH(NMe₂)₃ dissociates at its bond to NMe₂", "sort": "dissociative adsorption", "process": "Steps of this sort occur in chemical vapour and atomic layer deposition. These molecules and this surface are one of many combinations that were calculated for comparison, and need not be a working process.", "equation": "SiH(NMe₂)₃ → SiH(NMe₂)₂* + NMe₂*", "notation": "A star marks what is bound to the surface. NMe₂ is dimethylamido.", "surface": "bare wurtzite ZnO(10-10)", "molecules": ["SiH(NMe₂)₃, tris(dimethylamino)silane (3DMAS)"], "series": [{"series": "on several surfaces: SiH(NMe₂)₃ dissociates at its bond to NMe₂", "what_changes": "the surface", "here": "bare wurtzite ZnO(10-10)"}, {"series": "on bare wurtzite ZnO(10-10): a precursor of Si dissociates at its bond to NMe₂", "what_changes": "the rest of the precursor", "here": "SiH(NMe₂)₃"}], "method": {"slab": "The slab was cut from the bulk crystal, with 4 bilayers, of which the lowest 2 are held. Its back is bare and relaxed. The cell has r²SCAN+rVV10's own lattice constants. For this record DFT relaxed all but the 64 held atoms of the slab's 128 (Zn₆₄O₆₄), in a periodic cell of 12.90 by 10.39 Å at 90° (1.34 nm²) that is 27.5 Å high.", "dft": "Plane-wave PAW DFT in our DFT code, with a cutoff of 540 eV (around which the plane waves fade out), the Γ point alone, Gaussian smearing of 0.01 eV and a dipole correction. Each gas is one molecule in a box, at the same cutoff. Structures were converged on r²SCAN+rVV10's own forces, to 0.03 eV/Å unless a doubt says otherwise, by our optimiser, in which a learned potential only chooses the next point. Each energy is then a single point with a search for lower electronic states, magnetic ones included. The values in HSE06-D3(BJ), rev-vdW-DF2 and RPBE are such single points on r²SCAN+rVV10's structures, and not those methods' own minima or saddles. RPBE has no dispersion term, so can put a state that dispersion binds, as it does a large adsorbed molecule, far too high.", "search": "Paths were searched with the potential PET-MAD (PET-MAD-S 1.6, learned from r²SCAN without spin), with D3(BJ) added. From 8 choices of reacting atoms it relaxed 224 poses with the bonds half made, tried to climb from 33 of them to saddles, and drove the bonds from 20 other starts, and found 10 paths, repeats included. The choices were of these sorts: with the molecule's Si brought to an O atom bonded to three Zn, and its N to a Zn atom bonded to three O, across the bond between those; with the molecule's Si brought to an O atom bonded to three Zn, and its N to a Zn atom bonded to three O; with the molecule's Si brought to an O atom bonded to four Zn, and its N to a Zn atom bonded to three O, across the bond between those. A second learned potential made 183 further searches for saddles and relaxed 200 poses of the adsorbed gas. The path that is given began as the second potential's proposal. 4 of the lowest paths were then tried in DFT. The record gives one that runs downhill from the gas if there is one, and otherwise the lowest, preferring those without side reactions. Each saddle has a negative curvature in DFT, and was followed down on both sides. A lower path, or another reaction altogether, may exist. Any barrier between the gas and the path's start wasn't searched for in DFT.", "zero_point_terms": "They are harmonic, from the vibrations of 15 atoms at and around the reacting bonds, with all the others held. Each is for r²SCAN+rVV10's own states, and needn't suit a method whose value is between others. None is given for a value whose free molecule isn't wholly among those atoms.", "warnings": "The optimiser's points go through the program's interface for dynamics, which can warn of a trajectory's energy whenever the search jumps to an unrelated structure. A real change of electronic state at a given structure shows against its single point, and is then listed as a doubt."}, "known_errors": ["This sort of step missed our check against measurements. Against 2 measured activation energies of water's and methanol's sticking on Si(001), with zero-point terms added, r²SCAN+rVV10 was off by 0.45 eV on average (123% of their mean size), and too low in each. On the same structures the error was 0.27 eV (74%) in HSE06-D3(BJ), 0.33 eV (92%) in rev-vdW-DF2, 0.15 eV (40%) in RPBE. An apparent activation energy of sticking is only a rough measure of the saddle's energy from the gas. No precursor was checked.", "In 97 random steps of this kind, searched with one potential, a second search with twice the tries found a path more than 0.1 eV lower, or one with no barrier, in 16, where barriers averaged 0.9 eV. Three slower ones hadn't ended, and neither search can find a mechanism that wasn't among its routes.", "On our structures, mostly of non-metals, VASP's single points repeated 133 of r²SCAN+rVV10's barriers to 0.008 eV on average (1% of their mean size), and 159 reaction energies to 0.012 eV (1%). A finer k-mesh moved such values by under 0.01 eV on average (under 1%), and by 0.17 eV at most.", "Energies are electronic ones, extrapolated to no smearing, with no zero-point, thermal or entropy terms and no spin–orbit coupling. They hold for this slab and coverage, and the slab's size wasn't varied for this case."], "doubts": ["Some of these results are doubtful; see the notes after them."], "reacting_bonds": {"site_and_mechanism": "with the molecule's Si brought to an O atom bonded to three Zn, and its N to a Zn atom bonded to three O", "bonds_to_form": ["Si129–O128", "N132–Zn119"], "bonds_to_break": ["Si129–N132"]}, "outcome": "One saddle was found on the path.", "values": [{"quantity": "barrier", "definition": "The energy of the saddle less that of the path's start.", "eV": {"r²SCAN+rVV10": 0.35, "HSE06-D3(BJ)": 0.34, "rev-vdW-DF2": 0.32, "RPBE": 0.12}, "agreement": "The slab's 3 methods with dispersion span 0.03 eV, or 9% of r²SCAN+rVV10's value.", "zero_point_term_to_add_eV": {"r²SCAN+rVV10": -0.03}}, {"quantity": "saddle's energy from the gas", "definition": "The energy of the saddle less that of the reactants apart. It's negative where the saddle lies below the gas's level.", "eV": {"r²SCAN+rVV10": -2.11, "HSE06-D3(BJ)": -2.09, "rev-vdW-DF2": -1.72, "RPBE": 0.16}, "agreement": "The slab's 3 methods with dispersion agree on the sign, and span 0.39 eV, or 18% of r²SCAN+rVV10's value. RPBE, without dispersion, has the opposite sign to r²SCAN+rVV10."}, {"quantity": "reverse barrier", "definition": "The energy of the saddle less that of the path's end.", "eV": {"r²SCAN+rVV10": 0.02, "HSE06-D3(BJ)": 0.03, "rev-vdW-DF2": 0.01, "RPBE": 0.05}, "agreement": "The slab's 3 methods with dispersion span 0.02 eV.", "zero_point_term_to_add_eV": {"r²SCAN+rVV10": -0.01}}, {"quantity": "largest rise", "definition": "Each method's own largest rise from one state to a later one, between the reactants and the products, among the states that it calculated. In r²SCAN+rVV10 it's from the path's start to the saddle.", "eV": {"r²SCAN+rVV10": 0.35, "HSE06-D3(BJ)": 0.34, "rev-vdW-DF2": 0.32, "RPBE": 0.16}, "agreement": "The slab's 3 methods with dispersion span 0.03 eV, or 9% of r²SCAN+rVV10's value.", "zero_point_term_to_add_eV": {"r²SCAN+rVV10": -0.03}}, {"quantity": "adsorption energy", "definition": "The energy of the path's start less that of the reactants apart. It's negative where the gas binds. In that state O128–Si129 formed already, though none of the step's bonds has parted. Only places near the reacting sites were searched. In that state Si129–N150 is already 22% longer than in the gas, so the molecule is partly split, and a whole one may bind far less.", "eV": {"r²SCAN+rVV10": -2.46, "HSE06-D3(BJ)": -2.43, "rev-vdW-DF2": -2.03, "RPBE": 0.04}, "agreement": "The slab's 3 methods with dispersion agree on the sign, and span 0.43 eV, or 17% of r²SCAN+rVV10's value. RPBE, without dispersion, has the opposite sign to r²SCAN+rVV10."}, {"quantity": "reaction energy", "definition": "The energy of the path's end less that of the reactants apart. It's negative where the step releases energy. The product is the minimum in which this path ends, and may not be the lowest.", "eV": {"r²SCAN+rVV10": -2.13, "HSE06-D3(BJ)": -2.12, "rev-vdW-DF2": -1.73, "RPBE": 0.11}, "agreement": "The slab's 3 methods with dispersion agree on the sign, and span 0.40 eV, or 19% of r²SCAN+rVV10's value. RPBE, without dispersion, has the opposite sign to r²SCAN+rVV10."}, {"quantity": "reaction energy to the lowest product found", "definition": "The same equation's energy, to the lowest product of a separate search over sites and conformers, which a learned potential proposed and DFT relaxed. No path to that product was calculated. This case's series take this value. Its route or site, before it relaxed: with the molecule's Si brought to an O atom bonded to three Zn, and its N to a Zn atom bonded to three O. In it Zn114 is bonded to O122, O108, N132 and O106; O128 is bonded to Si129, Zn104, Zn98 and Zn120; Si129 is bonded to H130, O128, N150 and N141; N132 is bonded to C131, C133, Zn114 and Zn116.", "eV": {"r²SCAN+rVV10": -2.66, "HSE06-D3(BJ)": -2.65, "rev-vdW-DF2": -2.33, "RPBE": -0.67}, "agreement": "The slab's 3 methods with dispersion agree on the sign, and span 0.33 eV, or 12% of r²SCAN+rVV10's value. RPBE, without dispersion, has the same sign as r²SCAN+rVV10."}], "rate_constants": {"about": "log₁₀ of rates in s⁻¹ over one saddle at one site, by harmonic transition-state theory. Each takes its method's energies, and r²SCAN+rVV10's quantum vibrations of the atoms that the zero-point terms cover, with those under 50 cm⁻¹ raised to that. The spread is that of the methods with dispersion. It isn't the whole error, since tunnelling, other paths, anharmonic motion and the other atoms' entropy are left out. None is given where a barrier is too low for the theory, or from a molecule that the method binds by under 3kT. They haven't been checked against measurements, and aren't rates of growth or etching.", "tables": [{"of": "From the path's start over the saddle. The molecule can desorb instead, so this doesn't rank gases by how readily they react.", "rates": [{"celsius": 100, "log10_per_second": {"r²SCAN+rVV10": 8.3, "HSE06-D3(BJ)": 8.5, "rev-vdW-DF2": 8.8, "RPBE": null}, "spread_in_decades": 0.5}, {"celsius": 200, "log10_per_second": {"r²SCAN+rVV10": 9.3, "HSE06-D3(BJ)": 9.4, "rev-vdW-DF2": 9.7, "RPBE": null}, "spread_in_decades": 0.4}, {"celsius": 300, "log10_per_second": {"r²SCAN+rVV10": 9.9, "HSE06-D3(BJ)": 10.1, "rev-vdW-DF2": 10.2, "RPBE": null}, "spread_in_decades": 0.3}, {"celsius": 400, "log10_per_second": {"r²SCAN+rVV10": 10.4, "HSE06-D3(BJ)": 10.5, "rev-vdW-DF2": 10.7, "RPBE": null}, "spread_in_decades": 0.3}]}]}, "states": {"about": "All of these are r²SCAN+rVV10's, unless a key names another method. An atom's number is its place in the cell, and a bonded neighbour is any atom within about 1.3 times the sum of the covalent radii, which at a saddle can be a mere contact. Energies count from the surface before the step, with any arriving gas far away. An imaginary wavenumber is from DFT's curvature along a direction that the optimiser's model gave, so its size is a lower limit. Stiff vibrations are the harmonic ones above 1300 cm⁻¹, of the atoms around the reacting bonds alone. A slab's gap and edges are those of the whole thin slab at its k-points, surface states and underside included, so they aren't the material's own. Where a molecule has no bound empty level, its LUMO is a state of its box. The dipole is the whole cell's, and is positive where its positive end is on top.", "in_order": [{"state": "the surface before the step", "is": "a minimum", "bonded_neighbours_Å": {"Zn119": "O127 1.84, O105 1.91, O111 1.91", "O128": "Zn120 1.84, Zn98 1.91, Zn104 1.91"}, "bader_charges_e": {"Zn119": 1.25, "O128": -1.24}, "gap_eV": {"r²SCAN+rVV10": 1.26, "HSE06-D3(BJ)": 2.55}, "band_edges_from_the_vacuum_eV": {"r²SCAN+rVV10": {"highest_filled": -5.89, "lowest_empty": -4.63}, "HSE06-D3(BJ)": {"highest_filled": -6.7, "lowest_empty": -4.15}}, "dipole_e_Å": -0.01}, {"state": "the arriving gas", "is": "a molecule of SiC₆H₁₉N₃", "lengths_Å": {"Si129–N132": 1.71}, "stiff_vibrations_per_cm": [2166], "bonded_neighbours_Å": {"Si129": "H130 1.49, N132 1.71, N150 1.72, N141 1.72", "N132": "C133 1.45, C131 1.45, Si129 1.71"}, "bader_charges_e": {"Si129": 3.12, "N132": -1.54}, "homo_lumo_gap_eV": {"r²SCAN+rVV10": 4.7, "HSE06-D3(BJ)": 5.07}}, {"state": "the path's start", "is": "a minimum", "energy_eV": -2.46, "lengths_Å": {"Si129–O128": 1.7, "N132–Zn119": 2.03, "Si129–N132": 2.01}, "stiff_vibrations_per_cm": [2153], "bonded_neighbours_Å": {"Zn119": "O127 1.90, O111 2.02, O105 2.02, N132 2.03", "O128": "Si129 1.70, Zn104 2.04, Zn98 2.05, Zn120 2.15", "Si129": "H130 1.49, O128 1.70, N141 1.73, N132 2.01, N150 2.08", "N132": "C131 1.48, C133 1.48, Si129 2.01, Zn119 2.03"}, "bader_charges_e": {"Zn119": 1.26, "O128": -1.5, "Si129": 3.1, "N132": -1.3, "sum over the atoms from the gas": 0.32}, "gap_eV": {"r²SCAN+rVV10": 1.01, "HSE06-D3(BJ)": 2.06}, "dipole_e_Å": 0.48, "other_bonds_since_the_reactants": "Zn120–N150 formed"}, {"state": "the saddle", "is": "a saddle", "energy_eV": -2.11, "lengths_Å": {"Si129–O128": 1.64, "N132–Zn119": 1.94, "Si129–N132": 2.98}, "angles_deg": {"N132–Si129–O128": 84, "Si129–N132–Zn119": 108}, "imaginary_wavenumber_per_cm": 54, "stiff_vibrations_per_cm": [2262], "bonded_neighbours_Å": {"Zn119": "N132 1.94, O127 1.99, O105 2.05, O111 2.06", "O128": "Si129 1.64, Zn104 2.01, Zn98 2.04", "Si129": "H130 1.47, O128 1.64, N141 1.70, N150 1.86", "N132": "C133 1.45, C131 1.45, Zn119 1.94"}, "bader_charges_e": {"Zn119": 1.24, "O128": -1.53, "Si129": 3.11, "N132": -1.13, "sum over the atoms from the gas": 0.36}, "gap_eV": {"r²SCAN+rVV10": 0.31, "HSE06-D3(BJ)": 1.24}, "dipole_e_Å": 0.54, "other_bonds_since_the_reactants": "Zn120–N150 formed, and Zn120–O128 parted"}, {"state": "the path's end", "is": "a minimum", "energy_eV": -2.13, "lengths_Å": {"Si129–O128": 1.63, "N132–Zn119": 1.93, "Si129–N132": 3.23}, "stiff_vibrations_per_cm": [2250], "bonded_neighbours_Å": {"Zn119": "N132 1.93, O127 2.03, O105 2.05, O111 2.05", "O128": "Si129 1.63, Zn104 1.99, Zn98 2.02", "Si129": "H130 1.48, O128 1.63, N141 1.70, N150 1.84", "N132": "C133 1.45, C131 1.45, Zn119 1.93"}, "bader_charges_e": {"Zn119": 1.24, "O128": -1.53, "Si129": 3.12, "N132": -1.13, "sum over the atoms from the gas": 0.38}, "gap_eV": {"r²SCAN+rVV10": 0.2, "HSE06-D3(BJ)": 1.01}, "dipole_e_Å": 0.54, "other_bonds_since_the_reactants": "Zn120–O127 and Zn120–N150 formed, and Zn120–O128 parted"}]}, "structures": {"about": "Positions in Å of the reacting groups and the atoms that hold them, with the vacuum along +z. The slab is periodic in its plane, so two bonded atoms may be printed a cell apart. The minima and saddles are r²SCAN+rVV10's.", "the path's start": "Zn98 12.93 0.01 14.42; Zn104 9.63 0.00 14.43; O105 12.89 1.94 14.29; O111 9.72 1.95 14.39; Zn119 11.34 2.58 15.43; Zn120 11.29 -2.62 15.33; O127 11.30 4.48 15.34; O128 11.28 -0.48 15.53; Si129 11.24 -0.33 17.22; H130 12.44 -0.55 18.08; C131 11.26 2.40 18.26; N132 11.79 1.60 17.14; C133 13.27 1.65 17.30; H134 11.42 1.89 19.22; H135 10.20 2.60 18.15; H136 11.78 3.37 18.30; H137 13.77 0.95 16.64; H138 13.55 1.37 18.32; H139 13.63 2.68 17.15; C140 9.62 -0.56 19.41; N141 9.75 -0.07 18.05; C142 8.65 0.79 17.69; H143 10.47 -1.19 19.68; H144 8.70 -1.14 19.55; H145 9.59 0.28 20.12; H146 7.73 0.23 17.52; H147 8.87 1.33 16.76; H148 8.46 1.54 18.47; C149 9.84 -3.05 17.66; N150 11.10 -2.41 17.27; C151 12.21 -3.08 17.96; H152 8.99 -2.44 17.32; H153 9.75 -3.14 18.75; H154 9.75 -4.07 17.25; H155 12.24 -4.15 17.71; H156 13.16 -2.63 17.67; H157 12.12 -2.98 19.05", "the saddle": "Zn98 12.87 0.03 14.48; Zn104 9.68 0.04 14.47; O105 12.85 1.97 14.32; O111 9.79 2.00 14.44; Zn119 11.38 2.80 15.49; Zn120 11.30 -3.15 15.28; O127 11.30 4.77 15.28; O128 11.25 -0.63 15.53; Si129 11.32 -0.86 17.15; H130 12.65 -0.60 17.72; C131 11.32 2.80 18.32; N132 11.89 2.06 17.21; C133 13.32 1.96 17.45; H134 11.37 2.22 19.26; H135 10.27 3.04 18.14; H136 11.84 3.76 18.51; H137 13.80 1.27 16.73; H138 13.53 1.51 18.43; H139 13.84 2.94 17.45; C140 9.99 -0.81 19.49; N141 9.98 -0.40 18.09; C142 8.98 0.61 17.81; H143 10.84 -1.46 19.70; H144 9.07 -1.34 19.76; H145 10.08 0.07 20.15; H146 7.99 0.17 17.67; H147 9.24 1.15 16.90; H148 8.94 1.33 18.63; C149 10.14 -3.43 17.78; N150 11.33 -2.72 17.24; C151 12.56 -3.32 17.80; H152 9.23 -2.91 17.47; H153 10.17 -3.46 18.87; H154 10.12 -4.46 17.40; H155 12.63 -4.37 17.50; H156 13.44 -2.78 17.44; H157 12.56 -3.27 18.90", "the path's end": "Zn98 12.86 0.03 14.48; Zn104 9.69 0.05 14.47; O105 12.84 1.99 14.33; O111 9.80 2.03 14.44; Zn119 11.38 2.84 15.48; Zn120 11.30 -3.38 15.31; O127 11.29 4.85 15.23; O128 11.25 -0.59 15.53; Si129 11.34 -0.92 17.12; H130 12.68 -0.63 17.66; C131 11.31 3.03 18.33; N132 11.88 2.26 17.25; C133 13.29 2.08 17.52; H134 11.34 2.48 19.28; H135 10.26 3.28 18.12; H136 11.83 3.99 18.51; H137 13.75 1.37 16.81; H138 13.46 1.62 18.50; H139 13.87 3.03 17.53; C140 10.07 -0.79 19.49; N141 10.03 -0.41 18.08; C142 9.08 0.64 17.81; H143 10.90 -1.47 19.69; H144 9.14 -1.29 19.80; H145 10.20 0.10 20.12; H146 8.06 0.24 17.71; H147 9.34 1.15 16.88; H148 9.10 1.38 18.61; C149 10.15 -3.44 17.80; N150 11.34 -2.76 17.23; C151 12.57 -3.36 17.80; H152 9.24 -2.92 17.49; H153 10.18 -3.45 18.89; H154 10.10 -4.48 17.45; H155 12.65 -4.41 17.52; H156 13.44 -2.82 17.44; H157 12.56 -3.28 18.90"}, "notes_on_the_results": {"doubts": ["In the saddle the molecule comes within 2.6 Å of its periodic image, so the values are those of a crowded layer.", "At the saddle none of the step's own bonds is clearly forming or breaking: each is either well beyond a bond's length or little changed by the unstable mode, in which Zn120 moves most. So it's either a very loose saddle or that of another motion on the way, such as a group's turning. Values that rest on it are this path's, and a better path may lie lower."]}, "run_times": ["search for the step's paths with the learned potential PET-MAD and D3(BJ) (157 atoms): 7,354 s on 16 vCPUs (AMD EPYC).", "first guesses at the step's saddles with the learned potential PET-MAD and D3(BJ) (157 atoms): 644 s on 16 vCPUs (AMD EPYC).", "searches for saddles and their ends with a learned potential, and not DFT, 3 runs (157 atoms): 40 to 528 s each on one shared H100.", "turning groups about their bonds, with no energies: 4 s on 4 vCPUs (AMD EPYC).", "relaxations with a learned potential, and not DFT, 2 runs (157 atoms): 45 to 55 s each on one shared H100.", "checks of the proposed structures with the learned potential PET-MAD and D3(BJ), 2 runs (157 atoms): 20 to 368 s each on 8 vCPUs (Intel Xeon).", "r²SCAN+rVV10 relaxation in our DFT code, with the learned potential PET-MAD choosing the steps, 9 runs (128 to 157 atoms): 35 to 306 s each on 16 vCPUs (AMD EPYC, Intel Xeon).", "r²SCAN+rVV10 single point in our DFT code, with a search for lower electronic states, 12 runs (128 to 157 atoms): 58 to 357 s each on 16 vCPUs (AMD EPYC, AMD EPYC 9755, Intel Xeon).", "r²SCAN+rVV10 relaxation of a molecule in our DFT code, with the learned potential PET-MAD choosing the steps (29 atoms): 43 s on 8 vCPUs (AMD EPYC).", "r²SCAN+rVV10 single point of a molecule in our DFT code, with a search for lower electronic states (29 atoms): 45 s on 8 vCPUs (AMD EPYC).", "r²SCAN+rVV10 search for saddles and their ends in our DFT code, with the learned potential PET-MAD choosing the steps (157 atoms): 2,484 s on 16 vCPUs (Intel Xeon).", "search for the lowest product with the learned potential PET-MAD and D3(BJ) (157 atoms): 585 s on 16 vCPUs (AMD EPYC).", "rev-vdW-DF2 single point in our DFT code, with a search for lower electronic states, 2 runs (128 to 157 atoms): 55 to 68 s each on 16 vCPUs (AMD EPYC).", "RPBE single point in our DFT code, with a search for lower electronic states, 2 runs (128 to 157 atoms): 51 to 93 s each on 16 vCPUs (AMD EPYC, Intel Xeon).", "HSE06-D3(BJ) single point in our DFT code, with a search for lower electronic states (157 atoms): 18 s on one H100.", "rev-vdW-DF2 single point of a molecule in our DFT code, with a search for lower electronic states (29 atoms): 37 s on 8 vCPUs (AMD EPYC).", "RPBE single point of a molecule in our DFT code, with a search for lower electronic states (29 atoms): 26 s on 8 vCPUs (AMD EPYC).", "HSE06-D3(BJ) single point of a molecule in our DFT code, with a search for lower electronic states (29 atoms): 10 s on one H200.", "HSE06-D3(BJ) single point in our DFT code, with a search for lower electronic states (128 atoms): 14 s on one H200.", "rev-vdW-DF2 single points on 3 structures in our DFT code, with a search for lower electronic states (157 atoms): 399 s on 16 vCPUs (Intel Xeon).", "RPBE single points on 3 structures in our DFT code, with a search for lower electronic states (157 atoms): 365 s on 16 vCPUs (Intel Xeon).", "HSE06-D3(BJ) single points on 3 structures in our DFT code, with a search for lower electronic states (157 atoms): 1,904 s on 16 vCPUs (Intel Xeon).", "r²SCAN+rVV10 force constants by finite differences in our DFT code, 4 runs (128 to 157 atoms): 883 to 2,032 s each on 16 vCPUs (AMD EPYC, Intel Xeon).", "r²SCAN+rVV10 force constants by finite differences in our DFT code (29 atoms): 659 s on 8 vCPUs (Intel Xeon)."]}